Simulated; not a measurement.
{"formula": "Sc4AuC2Bi", "space_group": "P-6m2", "property": "band gap", "method": {"name": "HSE06, without phonons or spin–orbit coupling", "program": "dft", "known_error": "In our tests HSE06 closed several narrow gaps, of up to 0.3 eV, and an optical one of 0.75 eV. A zero can also be false where the real crystal has a lower symmetry."}, "caution": "The crystal's structure or ground state is in some doubt; see the notes after the results.", "values": {"band_gap_eV": 0.0, "sizes_of_the_largest_moments_within_atomic_spheres_μB": {"Sc": 0.13}}, "structure": {"cell": {"a": 3.43, "c": 13.98}, "sites": [["Sc", "2g", 0, 0, 0.3197], ["Sc", "2h", "1/3", "2/3", 0.1494], ["Au", "1a", 0, 0, 0], ["C", "2i", "2/3", "1/3", 0.2388], ["Bi", "1d", "1/3", "2/3", 0.5]], "relaxed_in": "r²SCAN", "starting_structure": "a calculated one from the Open Quantum Materials Database"}, "ground_state": {"method": "r²SCAN", "program": "dft", "energy_above_hull_meV_per_atom": 15, "band_gap_eV": 0.0, "band_gap_with_spin_orbit_eV": 0.0, "magnetic_order": "ferromagnetic", "kind_of_order_is_decided_in_this_method": false}, "notes_on_the_results": {"notes": ["Neither spin has a gap at the Fermi level in HSE06.", "The remaining notes are on the crystal's structure and ground state.", "The magnetic order is undecided, since a rougher run with opposed spins, which are slight within the atomic spheres, ended near or below parallel spins and wasn't followed up. DFT often gives a metal weak moments that the real one lacks, so this one's may not be real."]}, "run_times": {"this_property": ["HSE06 single point with band energies (8 atoms, 128 k-points, bands at 5 k-points, spin-polarised): 82 s on 16 vCPUs (AMD EPYC)."]}}